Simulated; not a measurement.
{"formula": "Li3TiF6", "space_group": "C2/c", "property": "refractive index and optical absorption", "method": {"name": "r²SCAN+U by independent particles, moved to HSE06's gap, without excitons, local fields, phonons or spin–orbit coupling", "program": "dft", "known_error": "We have no test on magnets, and in our tests on 54 other crystals with direct gaps over 1.2 eV, it missed the refractive index measured below the gap by 3% on average."}, "notes": ["In a magnet one shift for all transitions is crude, and those within an ion's own shell, which colour many such crystals, are missing.", "The onsets share the error of HSE06's gap. In our tests on 44 magnetic insulators of 3d metals, HSE06 missed the measured gap, mostly an edge of absorption, by 0.7 eV on average, and was usually too wide.", "Coordinates of k are in the reciprocal axes of the conventional cell.", "The remaining notes are on the crystal's structure and ground state.", "In our tests on five chlorides and bromides, the gap in r²SCAN with a U was up to 1.5 eV too narrow. We have tested no fluoride, whose gap may be several eV too narrow.", "r²SCAN+U can choose the wrong magnetic order, or give one to a crystal that really has none.", "A U can give moments to a compound with one d electron that really has none, as it does the metal SrVO₃, and VO₂, whose ions really pair."], "caution": "The crystal's structure or ground state is in some doubt; see the notes after the results.", "values": {"refractive_index_at_long_wavelengths": 1.45, "electronic_permittivity": 2.11, "refractive_index_at_589_nm": 1.46, "refractive_index_at_589_nm_by_polarisation": {"at 21° from a": 1.44, "along b": 1.46, "at 29° from c": 1.47}, "birefringence_at_long_wavelengths": 0.025, "birefringence_at_589_nm": 0.027, "abbe_number": 77, "onset_of_direct_absorption_at_1_per_μm_eV": 7.89, "onset_above_band_gap_eV": 4.44, "onset_of_direct_absorption_at_10_per_μm_eV": 8.11, "direct_absorption_at_589_nm_per_μm": 0, "efficiency_of_an_ideal_solar_cell_0.5_μm_thick_by_direct_absorption_percent": 0.2}, "structure": {"cell": {"a": 14.284, "b": 8.779, "c": 10.047, "beta": 97.86}, "sites": [["Li", "4e", 0, 0.1929, 0.25], ["Li", "8f", 0.0154, 0.3477, 0.5159], ["Li", "8f", 0.1414, 0.1555, 0.7815], ["Li", "8f", 0.1701, 0.3031, 0.0454], ["Li", "8f", 0.203, 0.1432, 0.428], ["Ti", "4a", 0, 0, 0], ["Ti", "8f", 0.1596, 0.4978, 0.2882], ["F", "8f", 0.0748, 0.1694, 0.4289], ["F", "8f", 0.075, 0.0005, 0.1729], ["F", "8f", 0.0772, 0.1713, 0.9385], ["F", "8f", 0.0801, 0.4897, 0.9366], ["F", "8f", 0.0857, 0.3346, 0.181], ["F", "8f", 0.0959, 0.3403, 0.6846], ["F", "8f", 0.2316, 0.3299, 0.8839], ["F", "8f", 0.2393, 0.3446, 0.3901], ["F", "8f", 0.2497, 0.0249, 0.8501]], "relaxed_in": "r²SCAN+U (U = 1.4 eV on Ti)", "starting_structure": "a calculated one from the Materials Project"}, "ground_state": {"method": "r²SCAN+U", "program": "dft", "energy_above_hull_meV_per_atom": 2, "magnetic_order": "ferromagnetic", "kind_of_order_is_decided_in_this_method": false}, "notes_on_the_results": {"notes": ["Every transition is moved up by 1.32 eV, which makes the least direct gap 3.46 eV, as in HSE06. That is also its band gap, to within 0.02 eV.", "The transition across r²SCAN+U's least direct gap, at the zone-boundary point k = (1, 0, 0), is forbidden or nearly so: its Kane energy 2|p|²/m is under 0.01 eV. No transition at that point up to 3.0 eV higher has a mean Kane energy of 1 eV.", "Direct absorption that is under 1 per μm, but can still matter in a thick piece, begins at the least direct gap of 3.46 eV.", "The polarisations' onsets lie close together: their spread, from where one reaches 1 per μm to where all do, is 0.02 eV.", "Up to 10 eV, the mean ε₂, smoothed by 0.1 eV, has a peak of 1.1 at 9.0 eV.", "The remaining notes are on the crystal's structure and ground state.", "The magnetic order is undecided, since the lowest states are too close to rank with confidence."]}, "run_times": {"this_property": ["HSE06 single point with band energies (60 atoms, 16 k-points, bands at 3 k-points, spin-polarised): 1.8 min on 32 vCPUs (AMD EPYC).", "r²SCAN+U single point with independent-particle optics (60 atoms, 72 k-points, 36-point k-mesh for the optics, 371 bands, k·p interpolation between the k-points, spin-polarised): 2.3 min on 16 vCPUs (AMD EPYC).", "r²SCAN+U single point with independent-particle optics (60 atoms, 72 k-points, 1 k-point for the optics, 109 empty bands, spin-polarised): 3.6 min on 16 vCPUs (AMD EPYC).", "Together these used 2.5 vCPU-hours."]}}